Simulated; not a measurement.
{"formula": "Ca4Sb2O", "space_group": "I4/mmm", "property": "electric field gradients and quadrupole couplings", "method": {"name": "r²SCAN+rVV10", "program": "dft", "known_error": "In our tests on 74 crystals, 83 quadrupole couplings of various elements lay typically 10% from the measured ones, and within 25% four times in five, though small ones can be far off."}, "notes": ["The gradients are for atoms at rest. Vzz is the tensor's principal value of largest size. A coupling is the size of eQVzz/h, for the isotope's tabulated quadrupole moment Q (Stone, IAEA, INDC(NDS)-0833, 2021). A site's number counts its element's sites in the structure's order.", "Spin–orbit coupling is left out, which can move the gradients at and beside Sb. In our tests it moved some heavy elements' by next to nothing, and Bi's in Bi₂Se₃ by over half.", "The remaining notes are on the crystal's structure and ground state.", "The gap in r²SCAN+rVV10 is typically 20 to 30% too narrow, by our tests.", "With spin–orbit coupling a gap in r²SCAN+rVV10 is usually too narrow, so it needn't be nearer the real one than the gap without."], "structure": {"cell": {"a": 4.667, "c": 16.214}, "sites": [["Ca", "4c", 0, 0.5, 0], ["Ca", "4e", 0, 0, 0.1651], ["Sb", "4e", 0, 0, 0.3607], ["O", "2a", 0, 0, 0]], "relaxed_in": "r²SCAN+rVV10", "starting_structure": "a calculated one from the Open Quantum Materials Database"}, "values": {"sites": {"Ca1": {"Vzz_1e21_V_per_m2": -4.87, "asymmetry": 0.14, "isotope": "43Ca", "quadrupole_coupling_size_MHz": 4.81, "highest_NQR_line_MHz": 1.03}, "Ca2": {"Vzz_1e21_V_per_m2": -0.74, "asymmetry": 0.0, "isotope": "43Ca", "quadrupole_coupling_size_MHz": 0.726, "highest_NQR_line_MHz": 0.156}, "Sb": {"Vzz_1e21_V_per_m2": -2.89, "asymmetry": 0.0, "Vzz_axis": "along c (towards a neighbouring Ca)", "isotope": "121Sb", "quadrupole_coupling_size_MHz": 37.9, "highest_NQR_line_MHz": 11.4}, "O": {"Vzz_1e21_V_per_m2": 3.24, "asymmetry": 0.0, "isotope": "17O", "quadrupole_coupling_size_MHz": 2.0, "highest_NQR_line_MHz": 0.601}}}, "ground_state": {"method": "r²SCAN+rVV10", "program": "dft", "energy_above_hull_meV_per_atom": 0, "magnetic_order": "none"}, "notes_on_the_results": {"notes": ["By Löwdin's projections, Sb's p orbital along the axis of Vzz holds 1.44 electrons, and the two across it 1.42 each on average. These counts move charge from anions to cations, so they compare only between sites with like neighbours, and to about 0.03 electron. In our tests an imbalance of under 0.2 electron followed the gradient poorly.", "The remaining notes are on the crystal's structure and ground state.", "The crystal's relaxation began in space group I4mm with 7 atoms in the primitive cell, and ended within 0.03 Å of the higher symmetry of space group I4/mmm."]}, "run_times": {"this_property": ["r²SCAN+rVV10 single point with electric field gradients (7 atoms, 243 k-points): 20 s on 4 vCPUs (AMD EPYC).", "r²SCAN+rVV10 single point (7 atoms, 243 k-points): 21 s on 4 vCPUs (AMD EPYC).", "Together these used 2.7 vCPU-minutes."]}}